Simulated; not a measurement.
{"formula": "SnTe", "space_group": "Fm-3m", "property": "relaxed structure and ground state", "method": {"name": "vdW-DF2", "program": "VASP 6.6.1", "in_general": "The crystal is relaxed with density functional theory in VASP, a plane-wave PAW code, using vdW-DF2, a nonlocal van der Waals functional, with spin. DFT starts from a learned potential's guess (PET-MAD or PET-OMat) where that lies near the starting structure, and from the starting structure too where the guess goes far. A few collinear magnetic orders are tried wherever a moment survives, and the relaxation keeps the starting symmetry unless such an order lowers it. All this is at 0 K, for perfectly ordered crystals, without zero-point energy, spin–orbit coupling or a Hubbard U. VASP gives the energies, forces and stresses, and our own optimiser moves the atoms and the cell, with the stress corrected for the finite cutoff.", "caveats": ["Spin–orbit coupling, which is left out, may narrow or close this gap. In our tests on 257 tellurides, pooled over methods from PBE and r²SCAN to hybrids and G₀W₀, it took 0.2 eV off the gap in the median, and up to 0.6."]}, "values": {"volume_Å3_per_atom": 37.13, "density_g_per_cm3": 5.51, "formation_energy_eV_per_atom": -0.308, "band_gap_eV": 0.44, "least_direct_gap_eV": 0.44, "magnetic_order": "none"}, "structure": {"cell": {"a": 6.672}, "sites": [["Sn", "4a", 0, 0, 0], ["Te", "4b", 0.5, 0.5, 0.5]], "relaxed_in": "vdW-DF2", "starting_structure": "a measured one from the Crystallography Open Database", "before_relaxation": {"space_group": "Fm-3m", "cell": {"a": 6.32}, "sites": [["Sn", "4a", 0, 0, 0], ["Te", "4b", 0.5, 0.5, 0.5]]}}, "measured": ["Measured at an unlisted temperature: a = 6.320 Å (Russian Journal of Inorganic Chemistry 31, 729, 1986; COD 4031692). The relaxed volume is 17.7% larger."], "notes_on_the_results": {"notes": ["Relaxed SnTe: space group Fm-3m, 2 atoms in the primitive cell, 37.13 Å³ per atom, 5.51 g/cm³", "Neighbours: Sn has 6 Te at 3.34 Å [SnTe₆ octahedron]. Te has 6 Sn at 3.34 Å.", "Formation energy: −0.308 eV per atom, from grey Sn (space group Fd-3m) and trigonal Te (space group P3_121).", "Magnetism: no moments survive from a start with parallel spins.", "Band gap (vdW-DF2): 0.44 eV, direct, at L. Spin–orbit coupling, which is left out, may narrow or close this gap. In our tests on 257 tellurides, pooled over methods from PBE and r²SCAN to hybrids and G₀W₀, it took 0.2 eV off the gap in the median, and up to 0.6."]}, "run_times": {"this_calculation": ["VASP, vdW-DF2 single point (2 atoms, 4×4×4 k-mesh, spin-polarised, light settings): 14 s on 16 vCPUs (AMD EPYC).", "The learned potential PET-OMat, finite-difference Hessian to precondition DFT's relaxation, 2 runs (2 atoms): 11 s each on 4 vCPUs (AMD EPYC).", "VASP, vdW-DF2 relaxation, 2 runs (2 atoms): 37 s (7×7×7 k-mesh, 3 steps) and 68 s (5×5×5 k-mesh, 4 steps) on 16 vCPUs (AMD EPYC).", "VASP, vdW-DF2 single point with band energies (2 atoms, 7×7×7 k-mesh, bands at 76 k-points): 31 s on 16 vCPUs (AMD EPYC).", "Together these used 41 vCPU-minutes."]}}